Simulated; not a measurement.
{"formula": "CdCo2Br6", "space_group": "C2/m", "property": "band gap", "method": {"name": "HSE06, without phonons or spin–orbit coupling", "program": "dft", "known_error": "In our tests on 44 magnetic insulators of 3d metals, HSE06 missed the measured gap, mostly an edge of absorption, by 0.7 eV on average, and was usually too wide."}, "notes": ["Whether the gap is direct is judged in the zone of the magnetic cell, which is twice as large as the crystal's primitive cell and folds its bands.", "Excitations within a partly filled d shell can absorb light far below this gap.", "The remaining notes are on the crystal's structure and ground state.", "r²SCAN+U+rVV10 can choose the wrong magnetic order, or give one to a crystal that really has none."], "structure": {"cell": {"a": 12.869, "b": 3.963, "c": 10.445, "beta": 96.79}, "sites": [["Cd", "2a", 0, 0, 0], ["Co", "4i", 0.288, 0, 0.2739], ["Br", "4i", 0.1006, 0, 0.2416], ["Br", "4i", 0.1509, 0, 0.6046], ["Br", "4i", 0.3628, 0, 0.0681]], "relaxed_in": "r²SCAN+U+rVV10 (U = 2.3 eV on Co)", "starting_structure": "a calculated one from the Alexandria database"}, "values": {"band_gap_eV": 3.73, "gap_type": "indirect, but nearly direct", "least_direct_gap_eV": 3.75, "sizes_of_the_largest_moments_within_atomic_spheres_μB": {"Co": 2.61}}, "ground_state": {"method": "r²SCAN+U+rVV10", "program": "dft", "energy_above_hull_meV_per_atom": 74, "band_gap_eV": 2.79, "magnetic_order": "antiferromagnetic"}, "run_times": {"this_property": ["HSE06 single point with band energies (18 atoms, 18 k-points, bands at 8 k-points, spin-polarised): 35 s on 32 vCPUs (AMD EPYC)."]}}